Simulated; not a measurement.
{"formula": "LiZnN", "space_group": "F-43m", "property": "surface energy and band edges", "of": {"face": "(2 1 1)", "terminations": ["LiZnN, with LiZnN at 0.99 Å beneath it as cut", "LiZnN, with LiZnN at 0.99 Å beneath it as cut"]}, "method": {"name": "r²SCAN on a slab", "program": "dft"}, "notes": ["The cut breaks 13.8 Li–N (2.11 Å) and 13.8 Zn–N (2.11 Å) bonds per nm², for the two new faces together.", "The slab's two sides end in the same planes, but their atoms may lie differently, so its energy and stress are their means, and any pair of numbers has one for each.", "The slab is bare and stoichiometric. A learned potential (PET-OMat) chose its cut."], "caution": "Some of these results are doubtful; see the notes after them.", "structure": {"cell": {"a": 4.863}, "sites": [["Li", "4a", 0, 0, 0], ["Zn", "4b", 0.5, 0.5, 0.5], ["N", "4c", 0.25, 0.25, 0.25]], "relaxed_in": "r²SCAN", "starting_structure": "a measured one from the Crystallography Open Database", "slab": {"atoms": 51, "thickness_A": 16.9, "surface_cell": {"a": 3.44, "b": 8.42, "gamma": 90.0}}}, "values": {"mean_surface_energy_J_per_m2": null, "ionisation_energy_eV": null, "electron_affinity_eV": null}, "ground_state": {"method": "r²SCAN", "program": "dft", "energy_above_hull_meV_per_atom": 0, "magnetic_order": "none"}, "notes_on_the_results": {"notes": ["As cut, the slab has an electric field inside, from a polar cut or from charge that passes between its sides, and it wasn't relaxed. Another termination of this face needn't have one. Such a field tilts a slab's levels, and makes its energy depend on its thickness. So its figures are unreliable, and none is given as a value.", "The remaining notes are on the crystal's structure and ground state.", "Learned potentials relaxed some other structures of this formula and put them higher, and DFT didn't calculate them, so one may still be lower.", "At its size, the gap in r²SCAN is typically 20 to 40% too narrow, by our tests, and can be under half the real one."], "on_the_method": {"known_error": "None applies, since it gives no value."}}, "run_times": {"this_property": ["The learned potential PET-OMat, first guess at the structure, which DFT may not use (3 atoms): 8 s on 4 vCPUs (Intel Xeon).", "The learned potential PET-OMat, screening and relaxations of candidate slabs, 5 runs (at most 128 atoms): from 35 s (1 face) to 3.1 min (7 faces) on 16 vCPUs (AMD EPYC), summing to 7.5 min.", "r²SCAN single point, 11 runs: from 6 s (3 atoms, 324 k-points) to 2.9 min (3 atoms, 11,520 k-points) on 4 vCPUs (Intel Xeon), summing to 5.8 min.", "r²SCAN single point, 19 runs: from 7 s (30 atoms, 36 k-points, cell with vacuum) to 2.9 min (42 atoms, 256 k-points, cell with vacuum) on 16 vCPUs, summing to 16 min.", "r²SCAN relaxation in a fixed cell (27 atoms, 20 k-points, cell with vacuum, 6 steps): 22 s on 4 vCPUs (Intel Xeon 6975P-C).", "r²SCAN relaxation in a fixed cell, 7 runs (cell with vacuum): from 9 s (36 atoms, 35 k-points, 3 steps) to 2.7 min (84 atoms, 42 k-points, 9 steps) on 16 vCPUs (AMD EPYC), summing to 5.7 min.", "r²SCAN single point with band energies (36 atoms, 54 k-points, bands at 37 k-points, cell with vacuum): 25 s on 16 vCPUs (AMD EPYC).", "r²SCAN single point with band energies, 2 runs (3 atoms, bands at 1 k-point): 5 s (8×8×8 k-mesh) and 5 s (6×6×6 k-mesh) on 4 vCPUs (Intel Xeon).", "HSE06 single point (3 atoms, 8×8×8 k-mesh): 5 s on 16 vCPUs (Intel Xeon).", "HSE06 single point, 3 runs (cell with vacuum): from 30 s (27 atoms, 20 k-points) to 96 s (60 atoms, 12 k-points) on 16 vCPUs (AMD EPYC), summing to 3.0 min.", "Together these used 9.0 vCPU-hours.", "These runs were for 6 cuts of its faces together."]}}